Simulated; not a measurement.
{"material": "amorphous SiO₂/largely crystalline HfO₂ with an oxide layer of 50% Gd and 50% Zr", "family": "dipole layers between amorphous silica and largely crystalline hafnia", "design": {"dopant": "Gd", "codopant": "Zr", "share": 50}, "added_cations_1e14_per_cm2": {"Gd": 3.63, "Zr": 3.63}, "method": "Learned potentials made this structure. NEP89 quenched the two films, and PET-MAD relaxed them, and then, with every mass set to 25 u, melted the middle of the stack at 5000 K, held it at 3200 K for 4.5 ps, cooled it to 1400 K in 9 ps and then to 100 K, and relaxed it. r²SCAN in VASP at 420 eV (PAW, Γ point, dipole correction) then relaxed it for up to 12 steps, towards 0.12 eV/Å. Atoms tagged 0 stayed where the potentials put them, and those tagged 2 moved as one body. A threshold shift is the vacuum step of a blank, which is the same stack with a layer of HfO₂, less this stack's. The learned potential is poor for open 4f shells, so it melted Y in place of Gd, and only the DFT relaxation tells the two apart. There Gd is trivalent, with its 4f electrons held in the core, so their levels are left out of the gap. Our DFT code has no PAW file of Eu, Gd or Yb with 4f in the core, so VASP calculated these cells. The undoped ones are our DFT code's.", "check_against_measurements": "This method missed its check: for six elements, differences between mean shifts were 0.32 V off, where 0.25 was allowed and predicting no change gives 0.44. That supports a large change's direction, and not its size. The other quantities are unchecked. Measured with Gd alone, in other stacks: about −0.35 V from a cap of unknown dose, though +0.11 V without the gate's silicon overlayer (Caraveo-Frescas et al., Applied Physics Letters, 2012). No measured shift was compared for Zr.", "limits": "There is no silicon channel, gate metal or fixed charge, and the layer was put at the interface by hand. The potentials have no explicit long-range electrostatics. PET-MAD's energies favour large dipoles more than r²SCAN's do, so it probably exaggerates differences between layers. The slab's free faces can set its gap. The melt's height is fixed by an assumed volume for each oxide, which the added thickness mostly repeats.", "note": "This is one small glass. Its step scatters from glass to glass by 0.6 to 1.2 V, depending on the layer, so only the mean of many is a prediction. A state's shares are of its weight inside VASP's PAW spheres, and another division would give other shares.", "zero_of_the_shifts": "The blank only adds HfO₂ to HfO₂, which should shift nothing, yet its vacuum step lies 0.26 ± 0.05 V from that of the stack with no layer, for an unknown cause. So the zero of these shifts is unsure by about that much, and those from the blank were mostly more negative than the measured ones. This layer's mean shift is negative from the blank and positive from the stack with no layer, so the calculation doesn't show which way it moves a threshold.", "threshold_shift_of_all_cells_V": {"mean": -0.202, "standard_error": 0.063, "cells": 128, "mean_from_the_stack_with_no_layer": 0.063}, "r2SCAN": {"vacuum_step_hafnia_less_silica_eV": -1.102, "slab_gap_eV": 4.286, "highest_filled_state_shares": {"O": 0.96, "Si": 0.0, "Hf": 0.04, "Zr": 0.0, "Gd": 0.0}, "lowest_empty_state_shares": {"O": 0.15, "Si": 0.0, "Hf": 0.62, "Zr": 0.1, "Gd": 0.13}, "threshold_shift_V": 0.186, "largest_force_left_eV_per_angstrom": 0.078, "dopants": {"Gd": {"effective_coordination_number": 5.55, "oxygen_bond_angstrom": 2.334, "share_of_its_oxygens_on_Si": 0.21, "share_of_its_oxygens_on_Hf": 0.75}, "Zr": {"effective_coordination_number": 4.9, "oxygen_bond_angstrom": 2.064, "share_of_its_oxygens_on_Si": 0.56, "share_of_its_oxygens_on_Hf": 0.44}}, "Si_O_Si_bridges": 42, "oxygens_on_one_Si": 12, "O_O_bonds": 0}, "structure_from_the_learned_potentials": {"cell_angstrom": [10.5, 10.5, 30.0], "elements": "O O O O O O O O O O Si O O Si O Si O Si Si Si O O Si O Si Si O O O O O O O O O Si Si Si Si O O O O Si Si Si Si O O O O O O Si O Si Si Si O Si Si O O O Si O O O O O O O O O Hf O O Hf O O O O Hf Hf O Hf Hf O O O O O O O Hf Hf Hf O O O Hf O O O O Hf O O O O O Hf Hf O O O O Hf O O O Hf Hf O O Hf Hf O O O Hf O Hf O O Hf Hf O Hf O Hf O O O Zr Gd O O Zr O O O Zr O Zr Gd Gd Gd O O O O O O O O", "tags": "1111110101100110011011001100011111101000000011001010110101000101010000002122121222221111211211111221122111122212122222112121221122222111112122111111111111111111111111", "positions_angstrom": [[7.166, 5.485, 15.469], [3.662, 4.568, 13.206], [9.133, 9.936, 10.89], [1.133, 0.425, 10.336], [2.038, 10.161, 13.149], [9.696, 5.489, 11.633], [4.453, 9.65, 7.081], [10.407, 8.21, 12.347], [8.537, 1.467, 6.632], [8.42, 7.376, 10.618], [3.267, 5.706, 12.126], [7.376, 3.233, 5.319], [0.946, 4.693, 7.321], [2.678, 1.13, 12.924], [5.741, 0.122, 10.91], [6.876, 3.673, 9.242], [5.668, 2.308, 6.844], [5.568, 0.291, 12.511], [1.139, 2.045, 10.534], [7.638, 4.477, 6.36], [7.537, 4.783, 10.236], [6.971, 2.125, 9.742], [7.037, 1.801, 6.104], [3.736, 7.984, 9.14], [9.497, 2.857, 12.521], [10.269, 10.237, 9.817], [4.227, 7.091, 6.733], [0.634, 2.072, 6.912], [2.06, 8.692, 7.214], [5.135, 9.347, 13.15], [2.261, 2.0, 14.251], [3.993, 5.718, 10.66], [6.858, 0.876, 13.259], [10.17, 2.514, 11.096], [5.584, 8.018, 20.162], [10.15, 5.696, 7.344], [6.715, 7.02, 15.132], [1.544, 3.213, 7.65], [5.978, 0.838, 9.491], [6.539, 0.26, 5.727], [0.088, 8.867, 9.046], [5.784, 6.479, 8.709], [7.687, 3.846, 7.858], [4.573, 2.698, 7.97], [5.123, 7.818, 12.657], [4.762, 6.943, 9.889], [0.469, 8.68, 7.464], [9.09, 5.178, 6.219], [5.544, 7.698, 11.097], [5.279, 3.87, 8.884], [4.292, 1.222, 12.883], [10.352, 9.984, 6.689], [2.229, 2.131, 11.716], [8.954, 8.509, 11.659], [9.738, 0.863, 8.819], [0.365, 5.462, 12.771], [5.798, 6.813, 7.102], [8.8, 5.828, 10.307], [4.536, 1.378, 8.926], [9.944, 0.983, 7.218], [3.575, 8.362, 7.551], [6.047, 6.95, 13.654], [6.461, 5.6, 6.273], [1.507, 3.894, 15.905], [6.073, 9.755, 6.944], [0.133, 3.884, 13.303], [9.519, 5.755, 8.838], [6.605, 8.215, 6.792], [3.15, 3.108, 7.309], [6.627, 10.364, 8.359], [1.504, 2.949, 9.238], [10.481, 7.232, 6.947], [4.64, 1.353, 22.864], [4.653, 10.103, 16.859], [1.138, 8.074, 24.253], [1.136, 9.328, 22.67], [7.205, 0.824, 15.784], [6.387, 5.489, 23.153], [2.346, 8.052, 15.637], [1.14, 6.602, 22.866], [6.386, 4.114, 24.623], [8.134, 9.33, 22.67], [9.888, 5.491, 23.153], [4.64, 2.822, 24.255], [8.223, 9.505, 19.208], [1.394, 4.28, 20.288], [8.855, 3.231, 17.85], [0.363, 3.122, 18.748], [8.137, 6.605, 22.863], [8.039, 2.986, 19.888], [3.593, 7.199, 12.778], [1.141, 4.076, 22.673], [5.307, 5.17, 18.657], [6.521, 0.178, 21.066], [3.987, 8.291, 16.806], [10.133, 6.776, 19.116], [0.364, 2.456, 15.057], [2.89, 1.674, 24.681], [2.888, 4.115, 24.632], [1.22, 5.569, 18.731], [4.527, 6.373, 19.978], [9.883, 1.676, 24.68], [2.89, 6.926, 24.681], [6.26, 5.464, 21.061], [1.323, 0.108, 18.682], [7.326, 8.59, 20.691], [10.083, 5.188, 20.951], [6.387, 9.366, 24.629], [8.138, 1.358, 22.855], [4.638, 6.604, 22.862], [0.57, 8.212, 20.077], [9.886, 0.24, 23.154], [1.845, 1.951, 18.026], [6.387, 6.923, 24.68], [9.888, 6.926, 24.679], [4.644, 9.329, 22.668], [4.635, 4.077, 22.672], [2.888, 0.24, 23.153], [2.92, 5.474, 20.941], [8.916, 1.2, 18.105], [1.137, 1.352, 22.87], [1.093, 9.976, 20.582], [4.64, 8.074, 24.253], [2.706, 2.731, 19.815], [2.888, 9.367, 24.622], [8.138, 2.824, 24.249], [5.548, 1.4, 16.97], [3.622, 2.234, 17.104], [8.138, 4.082, 22.667], [6.392, 1.673, 24.678], [8.137, 8.074, 24.254], [9.886, 4.117, 24.625], [6.39, 0.237, 23.153], [9.837, 0.408, 20.975], [3.515, 7.373, 18.438], [8.065, 4.898, 20.492], [8.054, 0.956, 19.901], [10.076, 9.565, 14.993], [1.138, 2.825, 24.257], [2.94, 0.187, 21.03], [2.889, 5.487, 23.158], [9.883, 9.367, 24.626], [8.378, 6.998, 20.192], [8.78, 5.132, 18.548], [1.022, 8.603, 13.959], [10.042, 9.878, 17.373], [8.054, 3.46, 12.681], [0.615, 6.375, 14.123], [5.637, 4.882, 16.775], [5.296, 3.108, 15.339], [6.891, 3.251, 17.192], [9.245, 3.299, 15.878], [8.081, 10.024, 14.398], [0.667, 1.176, 16.5], [3.405, 3.622, 14.949], [7.389, 2.886, 14.638], [1.497, 6.08, 16.494], [4.528, 1.557, 20.517], [1.688, 5.582, 11.851], [7.601, 8.335, 15.388], [9.582, 1.609, 13.641], [5.962, 1.317, 18.885], [3.687, 5.227, 16.143], [5.529, 7.121, 16.293], [10.409, 7.602, 17.347], [7.89, 8.853, 12.8]]}, "structure_after_r2SCAN": {"cell_angstrom": [10.5, 10.5, 30.0], "elements": "O O O O O O O O O O Si O O Si O Si O Si Si Si O O Si O Si Si O O O O O O O O O Si Si Si Si O O O O Si Si Si Si O O O O O O Si O Si Si Si O Si Si O O O Si O O O O O O O O O Hf O O Hf O O O O Hf Hf O Hf Hf O O O O O O O Hf Hf Hf O O O Hf O O O O Hf O O O O O Hf Hf O O O O Hf O O O Hf Hf O O Hf Hf O O O Hf O Hf O O Hf Hf O Hf O Hf O O O Zr Gd O O Zr O O O Zr O Zr Gd Gd Gd O O O O O O O O", "tags": "1111110101100110011011001100011111101000000011001010110101000101010000002122121222221111211211111221122111122212122222112121221122222111112122111111111111111111111111", "positions_angstrom": [[7.18, 5.489, 15.461], [3.652, 4.529, 13.189], [9.138, 9.943, 10.894], [1.138, 0.423, 10.327], [2.025, 10.148, 13.114], [9.706, 5.492, 11.608], [4.453, 9.65, 7.081], [10.373, 8.189, 12.35], [8.537, 1.467, 6.632], [8.407, 7.383, 10.608], [3.278, 5.682, 12.119], [7.376, 3.233, 5.319], [0.946, 4.693, 7.321], [2.661, 1.12, 12.904], [5.738, 0.111, 10.903], [6.876, 3.673, 9.242], [5.668, 2.308, 6.844], [5.558, 0.277, 12.502], [1.137, 2.043, 10.524], [7.638, 4.477, 6.36], [7.531, 4.792, 10.227], [6.969, 2.125, 9.74], [7.037, 1.801, 6.104], [3.736, 7.984, 9.14], [9.492, 2.873, 12.484], [10.27, 10.236, 9.817], [4.227, 7.091, 6.733], [0.634, 2.072, 6.912], [2.06, 8.692, 7.214], [5.129, 9.333, 13.145], [2.222, 1.981, 14.229], [4.003, 5.708, 10.652], [6.839, 0.878, 13.252], [10.17, 2.519, 11.069], [5.564, 8.011, 20.068], [10.15, 5.696, 7.344], [6.72, 7.019, 15.117], [1.544, 3.213, 7.65], [5.978, 0.838, 9.491], [6.539, 0.26, 5.727], [0.088, 8.867, 9.046], [5.784, 6.479, 8.709], [7.687, 3.846, 7.858], [4.573, 2.698, 7.97], [5.14, 7.803, 12.646], [4.761, 6.94, 9.886], [0.469, 8.68, 7.464], [9.09, 5.178, 6.219], [5.549, 7.696, 11.085], [5.279, 3.87, 8.884], [4.275, 1.203, 12.868], [10.352, 9.984, 6.689], [2.22, 2.135, 11.708], [8.93, 8.516, 11.655], [9.738, 0.863, 8.819], [0.373, 5.464, 12.742], [5.798, 6.813, 7.102], [8.792, 5.836, 10.299], [4.536, 1.378, 8.926], [9.944, 0.983, 7.218], [3.575, 8.362, 7.551], [6.086, 6.939, 13.624], [6.461, 5.6, 6.273], [1.518, 3.775, 16.005], [6.073, 9.755, 6.944], [0.134, 3.887, 13.282], [9.519, 5.755, 8.838], [6.605, 8.215, 6.792], [3.15, 3.108, 7.309], [6.627, 10.364, 8.359], [1.504, 2.949, 9.238], [10.481, 7.232, 6.947], [4.606, 1.347, 22.766], [4.684, 10.084, 16.817], [1.104, 8.068, 24.156], [1.102, 9.322, 22.572], [7.206, 0.809, 15.769], [6.353, 5.484, 23.055], [2.33, 8.076, 15.615], [1.106, 6.597, 22.768], [6.352, 4.109, 24.525], [8.1, 9.324, 22.573], [9.854, 5.486, 23.055], [4.606, 2.817, 24.157], [8.166, 9.551, 19.106], [1.34, 4.313, 20.228], [8.825, 3.252, 17.812], [0.297, 3.183, 18.703], [8.103, 6.6, 22.765], [7.998, 3.014, 19.834], [3.621, 7.165, 12.783], [1.107, 4.071, 22.576], [5.259, 5.154, 18.615], [6.515, 0.162, 20.992], [3.979, 8.297, 16.76], [10.07, 6.789, 19.026], [0.333, 2.444, 15.028], [2.856, 1.669, 24.583], [2.853, 4.11, 24.534], [1.178, 5.614, 18.699], [4.506, 6.377, 19.925], [9.849, 1.671, 24.583], [2.856, 6.921, 24.583], [6.226, 5.482, 20.985], [1.314, 0.244, 18.65], [7.287, 8.622, 20.585], [10.034, 5.23, 20.883], [6.353, 9.361, 24.531], [8.104, 1.352, 22.757], [4.604, 6.599, 22.764], [0.472, 8.35, 19.837], [9.851, 0.234, 23.056], [1.788, 2.062, 17.911], [6.352, 6.918, 24.582], [9.854, 6.92, 24.581], [4.61, 9.324, 22.57], [4.601, 4.072, 22.574], [2.853, 0.235, 23.055], [2.883, 5.486, 20.869], [8.908, 1.248, 18.081], [1.103, 1.347, 22.772], [1.07, 10.036, 20.5], [4.605, 8.068, 24.155], [2.636, 2.806, 19.715], [2.854, 9.362, 24.524], [8.104, 2.818, 24.152], [5.547, 1.387, 16.932], [3.63, 2.202, 17.081], [8.104, 4.076, 22.57], [6.358, 1.668, 24.58], [8.103, 8.069, 24.156], [9.852, 4.112, 24.527], [6.356, 0.232, 23.055], [9.806, 0.423, 20.9], [3.498, 7.356, 18.37], [8.032, 4.93, 20.416], [8.017, 0.991, 19.847], [10.066, 9.58, 14.96], [1.104, 2.82, 24.16], [2.911, 0.235, 20.962], [2.855, 5.482, 23.06], [9.849, 9.362, 24.528], [8.333, 7.029, 20.101], [8.733, 5.154, 18.482], [1.003, 8.61, 13.956], [10.024, 9.871, 17.403], [8.052, 3.485, 12.618], [0.627, 6.361, 14.101], [5.63, 4.874, 16.741], [5.277, 3.073, 15.309], [6.87, 3.248, 17.142], [9.245, 3.308, 15.851], [8.075, 10.026, 14.394], [0.631, 1.166, 16.444], [3.399, 3.576, 14.939], [7.379, 2.891, 14.586], [1.486, 6.066, 16.466], [4.472, 1.684, 20.442], [1.7, 5.581, 11.829], [7.602, 8.333, 15.381], [9.562, 1.626, 13.606], [5.958, 1.339, 18.837], [3.681, 5.198, 16.094], [5.493, 7.116, 16.232], [10.327, 7.542, 17.242], [7.852, 8.87, 12.778]]}, "run_times": ["melt and quench of 2 cells with the learned potential PET-MAD, 64 runs (166 atoms): 2,068 to 4,930 s each on 4 vCPUs (AMD EPYC, Intel Xeon).", "r²SCAN relaxation in VASP, 128 runs (166 atoms): 1,004 to 11,550 s each on 16 vCPUs (AMD EPYC, Intel Xeon).", "HSE06 single point in VASP, 4 runs (166 atoms): 1,607 to 2,056 s each on 16 vCPUs (AMD EPYC, Intel Xeon)."]}